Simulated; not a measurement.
{"formula": "C24H34O2S2", "space_group": "P-1", "property": "effective masses", "method": {"name": "r²SCAN+rVV10 without spin–orbit coupling or phonons, as the bare bands' conductivity masses, averaged over each edge's carriers at 300 K", "program": "The DFT code and BoltzTraP2 26.3.1"}, "notes": ["A carrier's mass is the harmonic mean over directions.", "The distance to the next band is the least at one k-point, among the states within 0.1 eV of the edge.", "A density-of-states mass gives the effective density of states at 300 K, and can lie under the conductivity mass where a band isn't parabolic.", "Values are capped at 50 mₑ. A heavier mass is only rough, and the interpolation's noise can make it far too light.", "Coordinates of k are in the reciprocal axes of the conventional cell.", "The remaining notes are on the crystal's structure and ground state.", "In a crystal of molecules, the gap in r²SCAN+rVV10 was typically 35 to 45% narrower than by G₀W₀ in our tests."], "structure": {"cell": {"a": 4.965, "b": 6.951, "c": 15.914, "alpha": 98.21, "beta": 93.86, "gamma": 96.42}, "sites": [["C", "2i", 0.0653, 0.4902, 0.3492], ["C", "2i", 0.0975, 0.2094, 0.6184], ["C", "2i", 0.1009, 0.398, 0.6004], ["C", "2i", 0.1863, 0.2703, 0.9358], ["C", "2i", 0.1954, 0.5924, 0.2923], ["C", "2i", 0.2041, 0.051, 0.9218], ["C", "2i", 0.2417, 0.0504, 0.5828], ["C", "2i", 0.3773, 0.5186, 0.2272], ["C", "2i", 0.3889, 0.9865, 0.8533], ["C", "2i", 0.4124, 0.303, 0.2253], ["C", "2i", 0.4141, 0.7683, 0.8452], ["C", "2i", 0.4283, 0.088, 0.5144], ["H", "2i", 0.0004, 0.9708, 0.9048], ["H", "2i", 0.0534, 0.3109, 0.9859], ["H", "2i", 0.0819, 0.338, 0.353], ["H", "2i", 0.1073, 0.3183, 0.8775], ["H", "2i", 0.2121, 0.2152, 0.2159], ["H", "2i", 0.221, 0.455, 0.553], ["H", "2i", 0.2104, 0.6851, 0.8335], ["H", "2i", 0.2761, 0.0058, 0.9817], ["H", "2i", 0.2954, 0.5415, 0.164], ["H", "2i", 0.3114, 0.0207, 0.7917], ["H", "2i", 0.3096, 0.1291, 0.4607], ["H", "2i", 0.3871, 0.3533, 0.9544], ["H", "2i", 0.4084, 0.9294, 0.1318], ["H", "2i", 0.4244, 0.7832, 0.4619], ["H", "2i", 0.4231, 0.3927, 0.7616], ["H", "2i", 0.4947, 0.7206, 0.7131], ["H", "2i", 0.5002, 0.2644, 0.0938], ["O", "2i", 0.2105, 0.8906, 0.6078], ["S", "2i", 0.1148, 0.8285, 0.3018]], "relaxed_in": "r²SCAN+rVV10", "starting_structure": "a measured one from the Crystallography Open Database"}, "values": {"electron_mass_mₑ": 8.7, "electron_masses_by_direction_mₑ": {"at 2° from b": 3.4, "at 4° from a": 20, "normal to the ab plane": "over 50"}, "electron_density_of_states_mass_mₑ": 6.7, "effective_density_of_conduction_states_at_300_K_per_cm3": 4.4e+20, "conduction_bottom_at": "zone-boundary point k = (0, 0, 0.5)", "distance_to_the_next_conduction_band_eV": 0.29, "hole_mass_mₑ": 11, "hole_masses_by_direction_mₑ": {"at 4° from a": 4.6, "at 10° from the normal to the ac plane": 21, "normal to the ab plane": "over 50"}, "hole_density_of_states_mass_mₑ": 7.2, "effective_density_of_valence_states_at_300_K_per_cm3": 4.9e+20, "valence_top_at": "zone-boundary point k = (0.5, −0.5, 0.5)", "distance_to_the_next_valence_band_eV": 0.05}, "ground_state": {"method": "r²SCAN+rVV10", "program": "dft", "energy_above_hull_meV_per_atom": 101, "magnetic_order": "none"}, "notes_on_the_results": {"notes": ["Electrons, whose edge lies at the zone-boundary point k = (0, 0, 0.5): 3.44 mₑ at 2° from b, 20.0 at 4° from a and 500 normal to the ab plane, with a harmonic mean of 8.75. Their density-of-states mass, with all bands and valleys, is 6.72 mₑ. At the edge's own wavevector, the next band lies 0.42 eV higher. Among the states within 0.1 eV of the edge, that vertical distance falls to about 0.29 eV.", "Holes, whose edge lies at the zone-boundary point k = (0.5, −0.5, 0.5): 4.60 mₑ at 4° from a, 21.2 at 10° from the normal to the ac plane and 2600 normal to the ab plane, with a harmonic mean of 11.3. Their density-of-states mass, with all bands and valleys, is 7.22 mₑ. At the edge's own wavevector, the next band lies 0.06 eV lower. Among the states within 0.1 eV of the edge, that vertical distance falls to about 0.05 eV."], "on_the_method": {"known_error": "We have no test on crystals of molecules or on bands as narrow as its electrons' and holes', whose masses depend strongly on the functional, and whose real carriers often hop as small polarons."}}, "run_times": {"this_property": ["r²SCAN+rVV10 single point with band energies, 4 runs (62 atoms, 24 k-points): from 16 s (bands at 62 k-points) to 41 s (bands at 320 k-points) on 16 vCPUs (AMD EPYC), summing to 2.0 min.", "BoltzTraP2, band interpolation and Boltzmann transport (62 atoms, 6 bands, 300 irreducible k-points): 3 s on 4 vCPUs (AMD EPYC).", "Together these used 33 vCPU-minutes."]}}